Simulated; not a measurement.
{"formula": "Ca2ZnHfS5", "space_group": "Cmc2_1", "property": "lattice thermal conductivity", "of": {"temperature_K": 300}, "method": {"name": "the phonons' Boltzmann equation with three-phonon, four-phonon and isotope scattering, and wave-like tunnelling between branches, on forces from r²SCAN", "program": "The DFT code, phono3py 4.13 and FourPhonon 1.3, with our own scripts for the force constants", "known_error": "In our test of r²SCAN near 300 K on 44 crystals that are bonded in three dimensions, it lay typically 13% above single crystals' measured values and 50% above polycrystals', and one in ten was off by a factor of 2."}, "notes": ["The crystal is taken as perfectly ordered, and any mixing of its elements on one kind of site, as in a solid solution, would usually lower the conductivity, and greatly if their masses differ widely.", "The conductivity is a mean over directions, for the perfect lattice as it is at 0 K, whether or not that survives to this temperature.", "The force constants were fitted to the forces in 78 randomly displaced supercells, with Born charges found by perturbation theory with r²SCAN.", "The strongest bonds set the cubic forces' share, which says little of a loosely held atom.", "The carriers' medians are weighted by the heat that each mode carries, and that of the free path needn't be the product of the other two. These medians follow whichever modes still carry the heat, so more scattering can raise them.", "The carriers' speed along a direction is only its part that way, and the figures that name no direction are of the mean.", "Branches are counted from the lowest at each wavevector.", "The phonons' mesh has 390 wavevectors, and a listed mode's share of the heat is that of all its equivalent wavevectors together. The modes nearest Γ also stand for the longer waves that the mesh misses, so their shares, and those of the lowest frequencies, depend on the mesh.", "Tunnelling between branches is in the conductivity, and is left out of the shares of the heat and of the medians.", "An element's sites are numbered in the order in which the structure lists them.", "Wavevectors q are in the reciprocal axes of the conventional cell.", "The values leave out spin–orbit coupling.", "The remaining notes are on the crystal's structure and ground state.", "The gap in r²SCAN is typically 20 to 30% too narrow, by our tests."], "values": {"conductivity_W_per_m_K": 1.5, "conductivity_by_axis_W_per_m_K": {"a": 2.7, "b": 0.98, "c": 0.78}, "isotopically_pure_conductivity_W_per_m_K": 1.5, "conductivity_in_100_nm_grains_W_per_m_K": 1.2, "conductivity_by_axis_within_one_100_nm_grain_W_per_m_K": {"a": 2.3, "b": 0.76, "c": 0.66}, "frequency_below_which_heat_is_carried_in_100_nm_grains_cm-1": {"50%": 57, "90%": 155}, "percent_of_heat_by_the_lowest_three_branches_in_100_nm_grains": 47, "lattice_thermal_diffusivity_mm2_per_s": 0.84, "isochoric_heat_capacity_MJ_per_m3_K": 1.78, "heat_carriers": {"median_free_path_nm": 10, "median_speed_km_per_s": 2.0, "median_lifetime_ps": 5.4, "percent_of_heat_capacity_that_carries_half_the_heat": 1.3}, "heat_carriers_along_the_best_direction": {"median_speed_km_per_s": 1.8, "median_lifetime_ps": 4.0, "percent_of_heat_capacity_that_carries_half_the_heat": 1.7}, "heat_carriers_along_the_worst_direction": {"median_speed_km_per_s": 1.2, "median_lifetime_ps": 7.0, "percent_of_heat_capacity_that_carries_half_the_heat": 0.37}, "frequency_below_which_heat_is_carried_cm-1": {"50%": 45, "90%": 146}, "percent_of_heat_by_frequency_cm-1": {"0 to 20": 15, "20 to 40": 28, "40 to 60": 18, "60 to 80": 10, "80 to 100": 9, "100 to 120": 5, "120 to 140": 3, "140 to 160": 4, "160 to 180": 1, "180 to 200": 2, "over 200": 5}, "percent_of_heat_by_branch": {"1": 16, "2": 26, "3": 14, "4": 5, "5": 4, "6": 2, "7 to 54": 33}, "modes_that_carry_the_most_heat": [{"branch": 2, "at": "q = (1/13, 0, 0)", "equivalent_wavevectors": 2, "frequency_cm-1": 20, "speed_km_per_s": 2.9, "lifetime_ps": 52, "percent_of_heat": 4.1}, {"branch": 2, "at": "q = (0, 1/3, 0)", "equivalent_wavevectors": 2, "frequency_cm-1": 18, "speed_km_per_s": 2.5, "lifetime_ps": 52, "percent_of_heat": 3.0}, {"branch": 3, "at": "q = (1/13, 0, 0)", "equivalent_wavevectors": 2, "frequency_cm-1": 37, "speed_km_per_s": 4.7, "lifetime_ps": 14, "percent_of_heat": 2.8}, {"branch": 3, "at": "q = (0, 1/3, 0)", "equivalent_wavevectors": 2, "frequency_cm-1": 33, "speed_km_per_s": 4.3, "lifetime_ps": 14, "percent_of_heat": 2.5}, {"branch": 2, "at": "q = (1/13, 0, 1/5)", "equivalent_wavevectors": 4, "frequency_cm-1": 23, "speed_km_per_s": 2.6, "lifetime_ps": 25, "percent_of_heat": 2.4}, {"branch": 2, "at": "q = (1/13, 1/3, 1/5)", "equivalent_wavevectors": 8, "frequency_cm-1": 33, "speed_km_per_s": 2.6, "lifetime_ps": 12, "percent_of_heat": 2.1}, {"branch": 1, "at": "q = (1/13, 0, 1/5)", "equivalent_wavevectors": 4, "frequency_cm-1": 22, "speed_km_per_s": 2.4, "lifetime_ps": 22, "percent_of_heat": 1.9}, {"branch": 2, "at": "q = (1/13, 1/3, 0)", "equivalent_wavevectors": 4, "frequency_cm-1": 31, "speed_km_per_s": 2.8, "lifetime_ps": 15, "percent_of_heat": 1.9}], "heat_capacity_weighted_anharmonic_linewidth_percent_of_frequency": 3.7, "cubic_forces_at_classical_thermal_displacements_percent_of_harmonic": 19, "four_phonon_percent_of_heat_carrying_phonons_scattering": 9, "tunnelling_percent_of_conductivity": 18}, "structure": {"cell": {"a": 3.786, "b": 16.506, "c": 12.327}, "sites": [["Ca", "4a", 0, 0.0935, 0], ["Ca", "4a", 0, 0.1255, 0.3484], ["Zn", "4a", 0, 0.4407, 0.222], ["Hf", "4a", 0, 0.2172, 0.6355], ["S", "4a", 0, 0.0617, 0.6134], ["S", "4a", 0, 0.2751, 0.9922], ["S", "4a", 0, 0.2958, 0.274], ["S", "4a", 0, 0.3663, 0.6622], ["S", "4a", 0, 0.4998, 0.3865]], "relaxed_in": "r²SCAN", "starting_structure": "a calculated one from the Alexandria database"}, "ground_state": {"method": "r²SCAN", "program": "dft", "energy_above_hull_meV_per_atom": 62, "magnetic_order": "none"}, "notes_on_the_results": {"notes": ["The conductivity would be 9% higher without four-phonon scattering, and 2% lower in the relaxation-time approximation.", "Our own correction for the longest sound waves, which phono3py's mesh samples poorly, gives 12% of the conductivity.", "The grains' walls are taken to scatter every phonon. The conductivity in grains includes 0.27 W/(m K) of tunnelling, which was calculated again with the walls' scattering added to the modes' widths. The values by axis within one grain include tunnelling.", "Tunnelling isn't calculated again for the mean values without four-phonon scattering and with one isotope of each element, but is held at 0.27 W/(m K).", "By the fitted force constants, the lowest optical mode at Γ is 42 cm⁻¹, moving the atoms mostly along a, with 82% of its kinetic energy on Hf and 12% on S; and the lowest mode of the waves that double the cell, at q = (0, 0, 1/2), is 26 cm⁻¹, moving the atoms mostly along b, with 40% of its kinetic energy on Hf, 29% on S, 18% on Ca (12% on Ca1) and 13% on Zn. Under 40 cm⁻¹ the fit can be off by tens of cm⁻¹, and can hide a weak instability. A mode can be low because its atoms are heavy, so these shares needn't show which atom is held most loosely.", "A separate calculation of its harmonic spectrum, by frozen waves, found no imaginary mode at its own wavevectors."]}, "run_times": {"this_property": ["Drawing of randomly displaced supercells: 2 s on 4 vCPUs (AMD EPYC).", "r²SCAN single point, 82 runs: from 9 s (72 atoms, 5 k-points) to 47 s (90 atoms, 12 k-points) on 16 vCPUs, summing to 25 min.", "r²SCAN DFPT permittivity and Born charges with their ground state (18 atoms, 81 k-points, further k-points of its own for the field's response): 58 s on 16 vCPUs (AMD EPYC).", "phono3py and FourPhonon, phonon Boltzmann transport with three-phonon scattering and randomly sampled four-phonon processes, after a fit of force constants to given forces (18 atoms, 390 three-phonon q-points): 4.0 min on 16 vCPUs (Intel Xeon).", "Together these used 8.0 vCPU-hours."]}}